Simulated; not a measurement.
{"formula": "Rb2Tl2PbCl6", "space_group": "C2/m", "property": "refractive index and optical absorption", "method": {"name": "r²SCAN+rVV10 by independent particles, moved to HSE06's gap, without excitons, local fields, phonons or spin–orbit coupling", "program": "dft", "known_error": "In our tests on 54 crystals with direct gaps over 1.2 eV, it missed the refractive index measured below the gap by 3% on average, while Abbe numbers were about a quarter too high, and absorption near the edge was often only half the measured."}, "notes": ["If p, d or f levels of Tl and Pb form a band edge, spin–orbit coupling mixes them, which can shrink the spread between polarisations.", "The onsets share the error of HSE06's gap. In our tests on ten halides of Tl or Pb, HSE06 without spin–orbit coupling missed the measured gap by 0.3 eV on average, either way.", "In our tests on five halides of Tl or Pb, HSE06's gap with the coupling was 0.4 to 1.0 eV narrower than the measured one.", "Coordinates of k are in the reciprocal axes of the conventional cell.", "The remaining notes are on the crystal's structure and ground state.", "Without spin–orbit coupling, the gap in r²SCAN+rVV10 of a halide of Tl or Pb is typically about 10% too narrow.", "With spin–orbit coupling a gap in r²SCAN+rVV10 is usually too narrow, so it needn't be nearer the real one than the gap without."], "caution": "Some of these results are doubtful; see the notes after them.", "values": {"refractive_index_at_long_wavelengths": 1.84, "electronic_permittivity": 3.39, "refractive_index_at_589_nm": 1.9, "refractive_index_at_589_nm_by_polarisation": {"at 33° from c": 1.87, "at 53° from a": 1.91, "along b": 1.91}, "birefringence_at_long_wavelengths": 0.03, "birefringence_at_589_nm": 0.041, "abbe_number": 21, "onset_of_direct_absorption_at_1_per_μm_eV": 4.3, "onset_above_band_gap_eV": 0.13, "onset_of_direct_absorption_at_10_per_μm_eV": 4.61, "direct_absorption_at_589_nm_per_μm": 0, "efficiency_of_an_ideal_solar_cell_0.5_μm_thick_by_direct_absorption_percent": 0.0}, "structure": {"cell": {"a": 8.197, "b": 13.264, "c": 7.435, "beta": 110}, "sites": [["Rb", "4g", 0, 0.3446, 0], ["Tl", "4h", 0, 0.1809, 0.5], ["Pb", "2a", 0, 0, 0], ["Cl", "4i", 0.2035, 0, 0.7485], ["Cl", "8j", 0.2243, 0.1563, 0.2286]], "relaxed_in": "r²SCAN+rVV10", "starting_structure": "a calculated one from the Alexandria database"}, "ground_state": {"method": "r²SCAN+rVV10", "program": "dft", "energy_above_hull_meV_per_atom": 58, "magnetic_order": "none"}, "notes_on_the_results": {"notes": ["Every transition is moved up by 0.55 eV, which makes the least direct gap 4.30 eV, as in HSE06. The band gap in HSE06 is 4.17 eV, and without phonons nothing is absorbed between the two.", "The transition across r²SCAN+rVV10's least direct gap, at the zone-boundary point k = (0, 1, 0), is allowed: its Kane energy 2|p|²/m is 1.74 eV, as a mean over polarisations.", "Some polarisation reaches 1 per μm at 4.30 eV, and at 4.53 eV all of them do, a spread of 0.23 eV. The first polarisation lies at 36° from a and the last along b, 90° apart.", "Up to 11 eV, the mean ε₂, smoothed by 0.1 eV, has peaks of 3.3 at 5.1 eV and 6.0 at 6.7 eV.", "Spin–orbit coupling, which is left out, narrows the least direct gap by 0.52 eV, and may move the onsets by as much."]}, "run_times": {"this_property": ["HSE06 single point with band energies (11 atoms, 20 k-points, bands at 4 k-points): 22 s on 16 vCPUs (Intel Xeon).", "r²SCAN+rVV10 single point with independent-particle optics (11 atoms, 60 k-points, 116 bands, k·p interpolation between the k-points): 69 s on 4 vCPUs (Intel Xeon).", "r²SCAN+rVV10 single point with independent-particle optics (11 atoms, 60 k-points, 1 k-point for the optics, 31 empty bands): 48 s on 4 vCPUs (Intel Xeon).", "Together these used 14 vCPU-minutes."]}}